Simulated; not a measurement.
{"formula": "Rb5Au3O2", "space_group": "Pbam", "property": "refractive index and optical absorption", "method": {"name": "r²SCAN+rVV10 by independent particles, moved to HSE06's gap, without excitons, local fields, phonons or spin–orbit coupling", "program": "dft", "known_error": "In our tests on 54 crystals with direct gaps over 1.2 eV, it missed the refractive index measured below the gap by 3% on average, while Abbe numbers were about a quarter too high, and absorption near the edge was often only half the measured."}, "notes": ["If p, d or f levels of Au form a band edge, spin–orbit coupling mixes them, which can brighten a weak or forbidden transition, though not one that parity forbids, and can shrink the spread between polarisations.", "The onsets share the error of HSE06's gap. In our tests on 150 semiconductors to which it gave 1 to 4 eV, HSE06 missed the measured gap by 0.3 eV on average, and was up to about 1 eV too narrow in ionic ones.", "Coordinates of k are in the reciprocal axes of the conventional cell.", "The remaining notes are on the crystal's structure and ground state.", "In our tests on compounds of Rh, Ir, Pd, Pt or Au with oxygen or a halogen, the gap in r²SCAN+rVV10 was typically 30 to 50% narrower than HSE06's, which may itself be too wide.", "With spin–orbit coupling a gap in r²SCAN+rVV10 is usually too narrow, so it needn't be nearer the real one than the gap without."], "caution": "Some of these results are doubtful; see the notes after them.", "values": {"refractive_index_at_long_wavelengths": 2.02, "electronic_permittivity": 4.09, "refractive_index_at_589_nm": 2.16, "refractive_index_at_589_nm_by_polarisation": {"along a": 2.18, "along b": 2.18, "along c": 2.13}, "birefringence_at_long_wavelengths": 0.048, "birefringence_at_589_nm": 0.051, "abbe_number": null, "onset_of_direct_absorption_at_1_per_μm_eV": 2.14, "onset_above_band_gap_eV": 0.15, "onset_of_direct_absorption_at_10_per_μm_eV": 3.89, "direct_absorption_at_589_nm_per_μm": 0.89, "efficiency_of_an_ideal_solar_cell_0.5_μm_thick_by_direct_absorption_percent": 16.2}, "structure": {"cell": {"a": 7.267, "b": 14.175, "c": 5.615}, "sites": [["Rb", "2a", 0, 0, 0], ["Rb", "4g", 0.1113, 0.2642, 0], ["Rb", "4h", 0.1728, 0.6037, 0.5], ["Au", "2c", 0, 0.5, 0], ["Au", "4h", 0.1538, 0.8575, 0.5], ["O", "4g", 0.1773, 0.609, 0]], "relaxed_in": "r²SCAN+rVV10", "starting_structure": "a measured one from the Crystallography Open Database"}, "ground_state": {"method": "r²SCAN+rVV10", "program": "dft", "energy_above_hull_meV_per_atom": 12, "magnetic_order": "none"}, "notes_on_the_results": {"notes": ["Every transition is moved up by 0.87 eV, which makes the least direct gap 1.99 eV, as in HSE06. That is also its band gap, to within 0.02 eV.", "The transition across r²SCAN+rVV10's least direct gap, at a point near k = (0.42, 0, 0), is weak: its Kane energy 2|p|²/m is 0.07 eV, as a mean over polarisations (0.15 along a, 0.00 along b and 0.06 along c). That is summed over the 3 transitions within about 0.03 eV of the lowest. The first transition at that point whose mean Kane energy is 1 eV or more lies 1.90 eV higher.", "Some polarisation reaches 1 per μm at 2.03 eV, and at 2.37 eV all of them do, a spread of 0.34 eV. By axis, it is first reached at 2.03 eV along a, 2.37 eV along b and 2.11 eV along c. In between, the strongest absorption falls back to 1.2 per μm, at 2.36 eV.", "Up to 9 eV, the mean ε₂, smoothed, has peaks of 7.1 at 4.8 eV and 3.9 at 7.8 eV.", "Light of 589 nm lies above the direct gap, so the index there is the real part of a complex one, which we haven't tested and which can change fast with the wavelength. The mean index rises by 0.0764 from 656 to 486 nm, for an Abbe number of 15.3, which doesn't count, since the crystal absorbs at or near those wavelengths.", "Sunlight (AM1.5G) offers 14.8 mA/cm² above the band gap of 1.99 eV, of which a film 500 nm thick on a mirror, with no reflection at its front, absorbs 10.5. With only the radiative loss of a perfect absorber with that gap, a film's efficiency would be 16.2%.", "Spin–orbit coupling, which is left out, narrows the least direct gap by 0.16 eV, and may move the onsets by as much. The absorption at 589 nm could then be much stronger."]}, "run_times": {"this_property": ["HSE06 single point with band energies (20 atoms, 30 k-points, bands at 10 k-points): 46 s on 32 vCPUs (AMD EPYC).", "r²SCAN+rVV10 single point with independent-particle optics, 2 runs (20 atoms, 36 k-points): 49 s (1 k-point for the optics, 32 empty bands) and 12 min (102 empty bands) on 4 vCPUs (AMD EPYC).", "Together these used 75 vCPU-minutes."]}}